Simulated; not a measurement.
{"formula": "Co3Ga4", "space_group": "R-3m", "property": "altermagnetism and spin splitting", "method": {"name": "r²SCAN", "program": "dft", "known_error": "Its classing of a given order agreed with a second analysis for all 137 antiferromagnets in our tests, so it is as sure as the calculated order and structure."}, "notes": ["In the calculated order, spins are opposed in 2/3 of the Co1–Co2 pairs at 2.77 Å and in 2/3 of the Co2–Co2 pairs at 3.83 Å. An element's sites are numbered as they come in the structure. The real crystal's pattern can be another.", "The remaining notes are on the crystal's structure and ground state.", "r²SCAN puts the magnetic metals Cr, Fe and Co too low in energy beside many of their compounds, so one that has been made can seem unstable, most of all where that element is among its competing phases."], "caution": "The crystal's structure or ground state is in some doubt; see the notes after the results.", "structure": {"cell": {"a": 4.016, "c": 19.319}, "sites": [["Co", "3a", 0, 0, 0], ["Co", "6c", 0, 0, 0.2544], ["Ga", "6c", 0, 0, 0.1292], ["Ga", "6c", 0, 0, 0.3811]], "relaxed_in": "r²SCAN", "starting_structure": "a calculated one from the Alexandria database"}, "values": {"is_altermagnet": false, "largest_spin_moment_within_a_sphere_μB": 0.7}, "ground_state": {"method": "r²SCAN", "program": "dft", "energy_above_hull_meV_per_atom": 34, "magnetic_order": "antiferromagnetic"}, "notes_on_the_results": {"notes": ["It isn't an altermagnet, since a translation takes one spin's atoms to the other's, which makes the two spins' bands the same at every k-point. None of the orders that were searched is one.", "The remaining notes are on the crystal's structure and ground state.", "DFT often gives a metal weak moments that the real one lacks, so this one's may not be real.", "In its magnetic order, a distortion shifts atoms by up to 0.01 Å, which is averaged out in the structure that is given."]}}